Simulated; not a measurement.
{"formula": "Ca3ZnO4", "space_group": "Cmmm", "property": "Seebeck coefficient against doping and temperature", "of": {"carriers": "holes"}, "method": {"name": "Boltzmann equation at a constant relaxation time, on r²SCAN's bands with spin–orbit coupling", "program": "The DFT code and BoltzTraP2 26.3.1", "known_error": "In our only tests with gaps over 1 eV in r²SCAN, on three oxides and TiCoSb, whose gaps reach 2.2 eV, it fell short of all 14 measured coefficients, typically by a third."}, "notes": ["BoltzTraP2 interpolated the bands from 321 k-points that symmetry leaves distinct, and misses further points near the edges by about 1 meV.", "Each mass is that of one parabolic band with as many holes and the same conductivity or Seebeck coefficient.", "The values without an axis are for grains of all orientations side by side.", "While one sign of carrier conducts, the coefficient depends on how the relaxation time changes with energy, and not on its length. The second set of values has scattering in proportion to the density of states, which in doped crystals missed measurements by more, nearly always falling short, and sometimes had the wrong sign.", "Doping only moves the Fermi level in the static crystal's bands, which is crude at 10²¹ per cm³. Phonon drag and polarons are left out, and whether the crystal can be so doped or so heated isn't calculated.", "The remaining notes are on the crystal's structure and ground state.", "The gap in r²SCAN is typically 20 to 30% too narrow, by our tests."], "caution": "Some of these results are doubtful; see the notes after them.", "structure": {"cell": {"a": 6.558, "b": 9.385, "c": 3.303}, "sites": [["Ca", "2a", 0, 0, 0], ["Ca", "4f", 0.25, 0.25, 0.5], ["Zn", "2b", 0.5, 0, 0], ["O", "4h", 0.2649, 0, 0.5], ["O", "4i", 0, 0.2513, 0]], "relaxed_in": "r²SCAN", "starting_structure": "a calculated one from the Alexandria database"}, "values": {"net_doping_per_cm3": [1e+18, 1e+19, 1e+20, 1e+21], "seebeck_coefficient_microvolt_per_K": {"300 K": [689, 492, 298, 147], "600 K": [830, 632, 435, 249], "900 K": [886, 688, 490, 295]}, "seebeck_coefficient_with_scattering_by_density_of_states_microvolt_per_K": {"300 K": [616, 417, 221, 42], "600 K": [730, 532, 334, 149], "900 K": [805, 606, 409, 218]}, "seebeck_coefficient_by_axis_microvolt_per_K": {"a": {"300 K": [687, 489, 295, 135], "600 K": [817, 619, 422, 236], "900 K": [881, 683, 485, 292]}, "b": {"300 K": [920, 722, 521, 308], "600 K": [928, 730, 531, 326], "900 K": [929, 731, 532, 331]}, "c": {"300 K": [671, 473, 278, 119], "600 K": [798, 600, 403, 218], "900 K": [862, 664, 466, 273]}}, "conductivity_over_relaxation_time_1e18_per_ohm_m_s": {"300 K": [0.016, 0.16, 1.5, 12], "600 K": [0.0095, 0.094, 0.93, 8.6], "900 K": [0.0072, 0.072, 0.72, 6.9]}, "conductivity_over_relaxation_time_by_axis_1e18_per_ohm_m_s": {"a": {"300 K": [0.016, 0.16, 1.5, 12], "600 K": [0.0087, 0.087, 0.86, 7.7], "900 K": [0.0064, 0.064, 0.64, 6.1]}, "b": {"300 K": [0.0025, 0.025, 0.27, 4.2], "600 K": [0.0057, 0.057, 0.58, 6.2], "900 K": [0.006, 0.06, 0.6, 6.1]}, "c": {"300 K": [0.029, 0.29, 2.8, 19], "600 K": [0.014, 0.14, 1.4, 12], "900 K": [0.0093, 0.093, 0.93, 8.7]}}, "fermi_level_below_the_valence_band_top_eV": {"300 K": [-0.15, -0.09, -0.03, 0.05], "600 K": [-0.37, -0.25, -0.13, -0.01], "900 K": [-0.62, -0.44, -0.26, -0.08]}, "conductivity_mass_in_electron_masses": {"300 K": [1.8, 1.8, 1.8, 2.4], "600 K": [3.0, 3.0, 3.0, 3.3], "900 K": [3.9, 3.9, 3.9, 4.1]}, "seebeck_mass_in_electron_masses": {"300 K": [4.6, 4.6, 4.7, 5.9], "600 K": [6.8, 6.8, 6.8, 7.3], "900 K": [7.0, 7.0, 7.0, 7.0]}, "highest_power_factor_over_relaxation_time_1e10_W_per_m_K2_s": {"300 K": 25, "600 K": 53, "900 K": 61}, "doping_at_that_power_factor_per_cm3": {"300 K": 1e+21, "600 K": 1e+21, "900 K": 1e+21}, "seebeck_coefficient_at_that_power_factor_microvolt_per_K": {"300 K": 147, "600 K": 249, "900 K": 295}, "gap_of_these_bands_eV": 3.68}, "ground_state": {"method": "r²SCAN", "program": "dft", "energy_above_hull_meV_per_atom": 87, "magnetic_order": "none"}, "notes_on_the_results": {"notes": ["The bands have a gap of 3.68 eV, against a gap of 3.68 eV without spin–orbit coupling.", "Within 0.3 eV of their top, the valence bands have maxima at the zone-boundary point k = (0.5, 0.5, 0) (one valley), at Γ (one valley, 0.01 eV lower), at Γ (one valley, 0.06 eV lower), at the zone-boundary point k = (0.5, 0.5, 0.5) (2 valleys, 0.11 eV lower) and further off at other points. Here k is in the reciprocal axes of the conventional cell. Valleys with a barrier of under 15 meV between them count as one.", "The highest power factor is sought among the dopings of 10¹⁷ to 10²¹ per cm³ that give the coefficient the carriers' own sign, and leave the Fermi level within 0.5 eV of the gap. At 300, 600 and 900 K it is still rising at one of those limits."]}, "run_times": {"this_property": ["r²SCAN+SOC single point with band energies, 3 runs (8 atoms, 96 k-points): from 14 s (bands at 55 k-points) to 24 s (bands at 220 k-points) on 16 vCPUs, summing to 53 s.", "BoltzTraP2, band interpolation and Boltzmann transport (8 atoms, 10 bands, 321 irreducible k-points): 6 s on 4 vCPUs (AMD EPYC).", "BoltzTraP2, band interpolation and search for valleys (8 atoms, 10 bands, 321 irreducible k-points): 3 s on 4 vCPUs (AMD EPYC).", "Together these used 15 vCPU-minutes."]}}